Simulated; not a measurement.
{"formula": "HoPO4", "space_group": "I4_1/amd", "property": "Bader charges", "method": {"name": "r²SCAN, with Bader's analysis of the density", "program": "our DFT code", "known_error": "In our tests on ten compounds of lanthanides with 4f in the core, our DFT code's charge on the lanthanide was 0.03 to 0.08 e higher than VASP's, and no other element's differed by more."}, "notes": ["A Bader charge is not an oxidation state: in a salt it's usually smaller, and in an alloy it also counts how the atoms share the space.", "Our own script averages the atoms' charges, and gives any maximum of the density on a bond between two like atoms of a non-metal or metalloid to those atoms.", "The remaining notes are on the crystal's structure and ground state.", "Ho is calculated as trivalent, with its 4f electrons held in the core, so their moment and levels are left out. Its PAW file is pslibrary's, regenerated with an added f projector that was set by agreement with VASP.", "The gap in r²SCAN is usually too narrow, but the 4f levels that are left out, above all Pr's and Tb's, can really lie inside a wide gap, and make the real one narrower still."], "caution": "The crystal's structure or ground state is in some doubt; see the notes after the results.", "structure": {"origin_choice": 2, "cell": {"a": 6.862, "c": 5.993}, "sites": [["Ho", "4a", 0, 0.75, 0.125], ["P", "4b", 0, 0.25, 0.375], ["O", "16h", 0, 0.0746, 0.2146]], "relaxed_in": "r²SCAN", "starting_structure": "a measured one from the Crystallography Open Database"}, "values": {"mean_charges_e": {"Ho": 2.31, "P": 3.89, "O": -1.55}, "mean_basin_volumes_Å3": {"Ho": 12.2, "P": 2.7, "O": 13.9}}, "ground_state": {"method": "r²SCAN", "program": "our DFT code", "energy_above_hull_meV_per_atom": 0, "magnetic_order_without_4f_moments": "none"}, "notes_on_the_results": {"notes": ["The remaining notes are on the crystal's structure and ground state.", "Learned potentials relaxed some other structures of this formula and put them higher, and DFT didn't calculate them, so one may still be lower."]}, "run_times": {"this_property": ["Our DFT code, r²SCAN single point with Bader charges (12 atoms, 256 k-points): 15 s on 4 vCPUs (AMD EPYC)."]}}